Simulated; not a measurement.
{"formula": "Rb3CaCe2Se6", "space_group": "C2/m", "property": "electric field gradients and quadrupole couplings", "method": {"name": "r²SCAN+rVV10", "program": "dft", "known_error": "In our tests on 74 crystals, none a known magnet or with a U, 83 quadrupole couplings lay typically 10% from the measured ones, but small ones can be far off, and in four salts with nearly degenerate d orbitals Fe's Mössbauer splittings were mostly 1.6 to 3 times too large."}, "notes": ["The gradients are for atoms at rest. Vzz is the tensor's principal value of largest size. A coupling is the size of eQVzz/h, for the isotope's tabulated quadrupole moment Q (Stone, IAEA, INDC(NDS)-0833, 2021). A site's number counts its element's sites in the structure's order.", "Spin–orbit coupling is left out, which can move the gradients at and beside Ce. In our tests it moved some heavy elements' by next to nothing, and Bi's in Bi₂Se₃ by over half.", "The gradients are those of the magnetic state, whose order, uneven filling of the orbitals or slight distortion can give a site a gradient or an asymmetry that the structure's symmetry forbids. Where it makes a site's atoms differ, the largest is given. An NQR line leaves out the hyperfine field of that order, which would split it.", "The remaining notes are on the crystal's structure and ground state.", "r²SCAN leaves the 4f electron of trivalent Ce at the Fermi level, which can make an insulator a metal. A partly filled 4f shell has several states in r²SCAN, and a calculation can end in one that is up to 0.1 eV per atom above the lowest.", "r²SCAN+rVV10 can give a metal moments that are too large, or that the real one lacks, and can choose the wrong order."], "caution": "Some of these results are doubtful; see the notes after them.", "values": {"sites": {"Rb1": {"Vzz_1e21_V_per_m2": -4.82, "asymmetry": 0.03, "Vzz_axis": "at 38° to its shortest bond (to Se)", "isotope": "87Rb", "quadrupole_coupling_size_MHz": 15.6, "highest_NQR_line_MHz": 7.79}, "Rb2": {"Vzz_1e21_V_per_m2": -4.74, "asymmetry": 0.02, "Vzz_axis": "at 45° to its shortest bond (to Se)", "isotope": "87Rb", "quadrupole_coupling_size_MHz": 15.3, "highest_NQR_line_MHz": 7.65}, "Ca": {"Vzz_1e21_V_per_m2": 0.79, "asymmetry": 0.11, "isotope": "43Ca", "quadrupole_coupling_size_MHz": 0.784, "highest_NQR_line_MHz": 0.168}, "Ce": {"Vzz_1e21_V_per_m2": null}, "Se1": {"Vzz_1e21_V_per_m2": 0.31, "asymmetry": 0.88}, "Se2": {"Vzz_1e21_V_per_m2": -0.42, "asymmetry": 0.64}}}, "structure": {"cell": {"a": 7.48, "b": 12.963, "c": 8.244, "beta": 107.63}, "sites": [["Rb", "2a", 0, 0, 0], ["Rb", "4g", 0, 0.3367, 0], ["Ca", "2d", 0, 0.5, 0.5], ["Ce", "4h", 0, 0.167, 0.5], ["Se", "4i", 0.2258, 0, 0.6987], ["Se", "8j", 0.2371, 0.3293, 0.7]], "relaxed_in": "r²SCAN+rVV10", "starting_structure": "a calculated one from the Alexandria database"}, "ground_state": {"method": "r²SCAN+rVV10", "program": "dft", "energy_above_hull_meV_per_atom": 0, "magnetic_order": "antiferromagnetic", "kind_of_order_is_decided_in_this_method": false}, "notes_on_the_results": {"notes": ["In 10²¹ V/m², Vzz comes out as +3.83 (asymmetry 0.00) at Ce. That isn't given as a value, since the f shell may be partly filled, and this calculation can't be relied on for which of its orbitals are filled.", "At Ca, Se1 and Se2, a coarser mesh of k-points may change the gradient by up to a quarter, or by 0.04 × 10²¹ V/m² where it is small.", "Where the asymmetry is near 1, Vzz's sign and axis say little.", "The remaining notes are on the crystal's structure and ground state.", "The magnetic order is undecided, since the states that were compared may fill their orbitals differently.", "The ground state's Fermi level lies less than 0.1 eV above a gap of about 0.9 eV, with 2 electrons between them for every 24 atoms, and less than 0.1 eV below a gap of about 0.6 eV, with 2 holes between them for every 24 atoms."]}, "run_times": {"this_property": ["r²SCAN+rVV10 single point with electric field gradients, 2 runs (24 atoms, spin-polarised): 3.6 min (120 k-points) and 7.4 min (252 k-points) on 16 vCPUs (Intel Xeon)."]}}